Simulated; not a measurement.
{"material": "amorphous SiZrO₄ on GaN", "family": "amorphous insulators on GaN and silicon carbide", "design": {"channel": "GaN", "host": "Zr", "guest": "Si", "share": 0.5, "nitrogen": 0}, "what": "one cell of amorphous SiZrO₄", "formula": "Zr18O72Si18", "method": "Quenched from the melt with the learned potential PET-MAD, which also gave the vibrations, and relaxed with its cell in r²SCAN (our DFT code). The gap with vibrations is from one snapshot, so its difference from the gap at rest is noisy. A gap is at Γ. It passes over one filled level for every 20 anions, and up to as many empty ones that are spread over fewer than ten atoms. The optical permittivity is from r²SCAN in VASP.", "check_against_measurements": {"summary": "Barriers for holes were compared with 18 photoemission values from three groups, mostly of simple oxides on GaN. A change of insulator within one group's values was 0.63 eV off, against 1.03 eV for predicting no change, but among the metal oxides alone it was hardly better than predicting no change. Barriers for electrons failed the same check (1.6 eV off, no better than no change), and oxynitrides, the interface's own dipole and the other properties are unchecked.", "properties": {"barrier for holes": {"bar": "missed, with an error in a change of 0.63 eV, where 0.5 was allowed and predicting no change gives 1.03", "least_change_taken_as_resolved": "0.65 eV"}}, "failed": {"barrier for electrons": "an error in a change of 1.63 eV, against a bar of 0.50 and 1.60 for predicting no change"}}, "known_limit": "Against 12 measured cases on GaN and SiC, ten of this method's conduction edges were within about 0.8 eV, as often high as low. MgO's was about 3 eV too low, and that of an oxide of Al and Ti 1.5 eV too high. So a change in the barrier for electrons between insulators was no better than predicting none.", "caveats": ["By our own rule, a cell is partly crystallised if its cations' strongest Bragg peak is over half a perfect crystal's. Glassy ones have 0.15 to 0.4 of it, and some lie between.", "The hybrid's gaps of these glasses can miss those of real films by about 2 eV either way. Silica's is 9.9 eV against a measured 8.9 (Afanas'ev and Stesmans, 2000), and MgO's barriers on GaN are 2.3 eV for holes and 0.1 for electrons, against a measured 1.2 and 2.8 (Supardan and colleagues, 2019)."], "quench_ps": 14.1, "partly_crystallised": false, "density_g_cm3": 3.477, "optical_permittivity_zz": 3.059, "gap_ev": {"r2scan": 4.952, "hse06": 6.082, "dielectric_dependent_pbe0": 7.624, "dielectric_dependent_pbe0_with_vibrations": 7.073}, "cations": {"Si": {"anions_around": 4.0, "median_bond_angstrom": 1.623}, "Zr": {"anions_around": 5.833, "median_bond_angstrom": 2.09}}, "largest_force_left_ev_angstrom": 0.04, "structure_from_learned_potential": {"lattice_angstrom": [[11.63, 0.0, 0.0], [0.0, 11.63, 0.0], [0.0, 0.0, 11.63]], "sites_fractional": [["Zr", 0.98, 0.8051, 0.4977], ["Si", 0.0406, 0.9393, 0.2418], ["Zr", 0.0195, 0.4286, 0.1239], ["O", 0.9762, 0.1795, 0.4297], ["Si", 0.9257, 0.0956, 0.5278], ["O", 0.4127, 0.0049, 0.8466], ["Si", 0.6058, 0.4813, 0.1045], ["O", 0.6301, 0.7074, 0.5276], ["O", 0.4438, 0.7018, 0.998], ["O", 0.9808, 0.6335, 0.8158], ["O", 0.6251, 0.3421, 0.83], ["Zr", 0.585, 0.4949, 0.7457], ["O", 0.6352, 0.0522, 0.6813], ["O", 0.3007, 0.5276, 0.9157], ["O", 0.1162, 0.4723, 0.2779], ["O", 0.8982, 0.5198, 0.257], ["O", 0.0625, 0.8367, 0.3351], ["O", 0.1372, 0.6318, 0.6482], ["Si", 0.0474, 0.1866, 0.3111], ["Zr", 0.9586, 0.6676, 0.9898], ["Si", 0.712, 0.5926, 0.5295], ["Si", 0.8442, 0.4489, 0.3685], ["O", 0.6783, 0.9694, 0.465], ["O", 0.1641, 0.4183, 0.7036], ["Zr", 0.3165, 0.8857, 0.5772], ["O", 0.2185, 0.0347, 0.729], ["O", 0.1049, 0.8881, 0.1288], ["Si", 0.3987, 0.571, 0.003], ["Zr", 0.3063, 0.3435, 0.6088], ["O", 0.0912, 0.2, 0.818], ["O", 0.5347, 0.4365, 0.2161], ["O", 0.7445, 0.5529, 0.3968], ["O", 0.0383, 0.6397, 0.4408], ["O", 0.4998, 0.9435, 0.0576], ["O", 0.1367, 0.8518, 0.5764], ["Zr", 0.0763, 0.6603, 0.2653], ["O", 0.9319, 0.4308, 0.4738], ["Zr", 0.7888, 0.3821, 0.9081], ["O", 0.8337, 0.7776, 0.3805], ["Zr", 0.785, 0.2389, 0.1806], ["Zr", 0.7849, 0.6776, 0.2497], ["O", 0.5703, 0.1605, 0.4989], ["O", 0.37, 0.0339, 0.5107], ["O", 0.9026, 0.4906, 0.0062], ["O", 0.7971, 0.1414, 0.556], ["Zr", 0.48, 0.2434, 0.8199], ["Zr", 0.2052, 0.3878, 0.8722], ["O", 0.0686, 0.8047, 0.9242], ["O", 0.8439, 0.2267, 0.0101], ["O", 0.192, 0.2166, 0.6064], ["O", 0.8292, 0.621, 0.5975], ["Zr", 0.099, 0.7637, 0.74], ["O", 0.6267, 0.939, 0.88], ["O", 0.813, 0.7347, 0.9325], ["O", 0.549, 0.1439, 0.9437], ["O", 0.5204, 0.4929, 0.9896], ["O", 0.9072, 0.9643, 0.224], ["O", 0.3277, 0.2758, 0.8827], ["O", 0.2378, 0.694, 0.2723], ["O", 0.6495, 0.6125, 0.1364], ["O", 0.097, 0.0623, 0.2747], ["Si", 0.4115, 0.4906, 0.2496], ["O", 0.6877, 0.825, 0.2116], ["O", 0.7081, 0.8413, 0.6994], ["Si", 0.1282, 0.1398, 0.6988], ["Zr", 0.5388, 0.7891, 0.1138], ["Si", 0.5893, 0.771, 0.6472], ["O", 0.8241, 0.0239, 0.8041], ["O", 0.2073, 0.4369, 0.4788], ["O", 0.3578, 0.5457, 0.1338], ["O", 0.5846, 0.6697, 0.7436], ["O", 0.723, 0.0998, 0.2401], ["O", 0.4777, 0.847, 0.6371], ["Si", 0.3601, 0.7141, 0.3333], ["Zr", 0.9262, 0.1452, 0.8751], ["Si", 0.2833, 0.9589, 0.8292], ["O", 0.8778, 0.2964, 0.8008], ["O", 0.7769, 0.3393, 0.3204], ["O", 0.3424, 0.7766, 0.454], ["O", 0.9688, 0.2562, 0.2143], ["O", 0.1122, 0.3549, 0.0088], ["O", 0.4212, 0.1918, 0.6664], ["O", 0.0071, 0.0916, 0.6426], ["O", 0.2238, 0.963, 0.9527], ["O", 0.0068, 0.0243, 0.9715], ["O", 0.6415, 0.4875, 0.5879], ["Si", 0.4345, 0.1553, 0.5287], ["Si", 0.0965, 0.9245, 0.9951], ["Si", 0.7045, 0.9678, 0.7689], ["Zr", 0.82, 0.6899, 0.7671], ["O", 0.0836, 0.5892, 0.0979], ["O", 0.7, 0.3817, 0.0802], ["O", 0.42, 0.587, 0.3496], ["O", 0.3292, 0.389, 0.2883], ["O", 0.1608, 0.2602, 0.3348], ["O", 0.9143, 0.9689, 0.4702], ["Si", 0.2047, 0.3889, 0.3447], ["Si", 0.521, 0.0089, 0.9386], ["O", 0.3778, 0.2684, 0.472], ["O", 0.4308, 0.4117, 0.719], ["Si", 0.6716, 0.0796, 0.5473], ["O", 0.7506, 0.5281, 0.8148], ["Zr", 0.7657, 0.9443, 0.318], ["Zr", 0.066, 0.5069, 0.5624], ["O", 0.4437, 0.7851, 0.2478], ["O", 0.9425, 0.803, 0.6749], ["O", 0.2711, 0.8352, 0.7632], ["O", 0.923, 0.7208, 0.1633]]}, "structure_after_r2scan": {"lattice_angstrom": [[11.646, -0.09, -0.546], [-0.09, 11.638, -0.082], [-0.546, -0.082, 11.655]], "sites_fractional": [["Zr", 0.9827, 0.8106, 0.4938], ["Si", 0.0391, 0.9419, 0.242], ["Zr", 0.0212, 0.4294, 0.1335], ["O", 0.9843, 0.1849, 0.4321], ["Si", 0.9209, 0.1018, 0.5169], ["O", 0.4045, 0.0106, 0.8401], ["Si", 0.5924, 0.469, 0.1035], ["O", 0.6266, 0.7149, 0.5147], ["O", 0.4261, 0.6759, 0.9968], ["O", 0.9904, 0.6325, 0.8199], ["O", 0.6322, 0.3488, 0.826], ["Zr", 0.6006, 0.4866, 0.7129], ["O", 0.6535, 0.0452, 0.6566], ["O", 0.2628, 0.5111, 0.9205], ["O", 0.124, 0.4771, 0.292], ["O", 0.8944, 0.5152, 0.2524], ["O", 0.0649, 0.8425, 0.3385], ["O", 0.143, 0.6302, 0.66], ["Si", 0.0502, 0.1924, 0.3168], ["Zr", 0.97, 0.6722, 0.991], ["Si", 0.7053, 0.5984, 0.5078], ["Si", 0.8375, 0.4527, 0.3607], ["O", 0.6685, 0.9771, 0.4347], ["O", 0.133, 0.4073, 0.6965], ["Zr", 0.3247, 0.8776, 0.5837], ["O", 0.1781, 0.0102, 0.7627], ["O", 0.1093, 0.8895, 0.1383], ["Si", 0.3735, 0.5477, 0.0048], ["Zr", 0.2944, 0.3365, 0.6408], ["O", 0.0878, 0.2002, 0.8242], ["O", 0.5341, 0.4337, 0.22], ["O", 0.7405, 0.5597, 0.3777], ["O", 0.0394, 0.6474, 0.4412], ["O", 0.5114, 0.9321, 0.0333], ["O", 0.1443, 0.8468, 0.5782], ["Zr", 0.0826, 0.6664, 0.2731], ["O", 0.9258, 0.437, 0.4725], ["Zr", 0.7942, 0.3855, 0.9107], ["O", 0.8344, 0.7771, 0.3692], ["Zr", 0.7798, 0.2394, 0.1767], ["Zr", 0.7871, 0.6754, 0.2333], ["O", 0.5572, 0.1622, 0.4985], ["O", 0.3703, 0.0348, 0.5478], ["O", 0.902, 0.4965, 0.0118], ["O", 0.7929, 0.1498, 0.529], ["Zr", 0.4782, 0.277, 0.8478], ["Zr", 0.1599, 0.3727, 0.8677], ["O", 0.0728, 0.8121, 0.9277], ["O", 0.8396, 0.2285, 0.0136], ["O", 0.2004, 0.191, 0.6328], ["O", 0.8233, 0.6233, 0.5865], ["Zr", 0.1057, 0.7638, 0.7452], ["O", 0.6279, 0.9662, 0.8618], ["O", 0.8217, 0.7291, 0.9228], ["O", 0.5391, 0.1533, 0.9547], ["O", 0.4877, 0.4582, 0.9932], ["O", 0.9043, 0.9588, 0.2128], ["O", 0.3042, 0.2969, 0.8365], ["O", 0.2442, 0.6971, 0.274], ["O", 0.6379, 0.6031, 0.1228], ["O", 0.0934, 0.0676, 0.2794], ["Si", 0.4174, 0.493, 0.2567], ["O", 0.686, 0.8178, 0.1939], ["O", 0.7171, 0.8408, 0.7019], ["Si", 0.1184, 0.1269, 0.712], ["Zr", 0.5271, 0.7808, 0.1034], ["Si", 0.5991, 0.7675, 0.641], ["O", 0.8335, 0.0272, 0.8119], ["O", 0.2127, 0.4378, 0.4978], ["O", 0.3451, 0.5277, 0.1372], ["O", 0.611, 0.6594, 0.7278], ["O", 0.7228, 0.0974, 0.2272], ["O", 0.4847, 0.8354, 0.6502], ["Si", 0.3734, 0.7275, 0.3266], ["Zr", 0.9316, 0.1492, 0.8954], ["Si", 0.2813, 0.9498, 0.8439], ["O", 0.8922, 0.3018, 0.8178], ["O", 0.7689, 0.3391, 0.3151], ["O", 0.3605, 0.7917, 0.4472], ["O", 0.9659, 0.2621, 0.2204], ["O", 0.093, 0.3426, 0.0177], ["O", 0.4525, 0.1986, 0.696], ["O", 0.9958, 0.0924, 0.6404], ["O", 0.2458, 0.9491, 0.9745], ["O", 0.0341, 0.0362, 0.983], ["O", 0.6348, 0.4886, 0.5519], ["Si", 0.4363, 0.1593, 0.5573], ["Si", 0.1135, 0.9271, 0.0056], ["Si", 0.7123, 0.9727, 0.761], ["Zr", 0.8287, 0.6831, 0.7577], ["O", 0.088, 0.5883, 0.1088], ["O", 0.6899, 0.378, 0.0755], ["O", 0.4437, 0.6056, 0.3392], ["O", 0.3422, 0.4026, 0.3207], ["O", 0.1673, 0.2663, 0.3415], ["O", 0.9087, 0.9739, 0.4574], ["Si", 0.2161, 0.3945, 0.363], ["Si", 0.5233, 0.0167, 0.9272], ["O", 0.3628, 0.2665, 0.5066], ["O", 0.4378, 0.4288, 0.7197], ["Si", 0.6683, 0.0821, 0.5251], ["O", 0.7672, 0.5182, 0.7959], ["Zr", 0.7658, 0.9437, 0.3042], ["Zr", 0.0683, 0.5096, 0.5597], ["O", 0.4406, 0.8004, 0.2354], ["O", 0.9495, 0.8, 0.6671], ["O", 0.28, 0.8276, 0.7745], ["O", 0.928, 0.7182, 0.162]]}, "run_times": ["r²SCAN and HSE06 on the channel's crystal in our DFT code (4 atoms): 11 s on 16 vCPUs (Intel Xeon).", "melt, quench and vibrations of the glass with PET-MAD, 6 runs (108 atoms): 3,154 to 3,234 s each on 4 vCPUs (AMD EPYC).", "r²SCAN relaxation of the glass in our DFT code, 6 runs (108 atoms): 109 to 678 s each on 16 vCPUs (AMD EPYC, Intel Xeon).", "levels of the glass in our DFT code, once with HSE06 and twice with dielectric-dependent PBE0, 6 runs (108 atoms): 219 to 726 s each on 16 vCPUs (AMD EPYC, Intel Xeon).", "melt and quench of the insulator on the channel with PET-MAD, 10 runs (291 atoms): 801 to 1,720 s each on 16 vCPUs (AMD EPYC, Intel Xeon).", "r²SCAN relaxation of the stack in our DFT code, 10 runs (381 atoms): 300 to 501 s each on 16 vCPUs (AMD EPYC, Intel Xeon)."]}